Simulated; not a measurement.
{"formula": "K2Sn2Si2O7", "space_group": "P-3m1", "property": "phonon spectrum", "method": {"name": "harmonic phonons by finite displacements in r²SCAN", "program": "The DFT code for the forces and phonopy 4.13 for the interpolation, with our own scripts for the force constants and sums", "known_error": "In our tests of r²SCAN on insulators without moments, the highest optical frequency at Γ, without any longitudinal shift, was typically 1.3% from the measured one (91 crystals) and the entropy at 298 K 1.2% (62), with nine in ten within about 6 and 4%, but one soft polar mode was 30% too low."}, "notes": ["The force constants are from frozen waves at 4 distinct wavevectors, on a superlattice that is at least 11 Å across.", "The LO–TO splitting is from Born charges and ε∞ found by perturbation theory with r²SCAN.", "The optical frequencies at Γ are without the shift of the longitudinal modes.", "The sums over the modes are given whether or not the crystal survives to each temperature, and leave out anharmonicity and thermal expansion.", "An instability between the calculated wavevectors could be missed, as could a weak one to a uniform strain.", "The Debye temperature is that of a Debye spectrum with the same mean frequency, and can lie far from the usual one, which rests on the sound waves.", "The dispersion's lines are in the reciprocal axes of the conventional cell, and run from Γ up to the wave that doubles the primitive cell. A point with * is interpolated, which is least sure for the lowest branches, and can make a real mode imaginary. At ζ = 0 the longitudinal modes have their shift for that direction.", "The values leave out spin–orbit coupling.", "The remaining notes are on the crystal's structure and ground state.", "The gap in r²SCAN is typically 20 to 30% too narrow, by our tests."], "values": {"has_imaginary_modes": false, "highest_frequency_cm-1": 1089, "optical_frequencies_at_gamma_cm-1": [65, 65, 110, 110, 111, 114, 127, 137, 137, 146, 146, 147, 149, 230, 240, 240, 275, 275, 384, 384, 415, 415, 423, 470, 470, 487, 487, 545, 701, 880, 908, 908, 910, 910, 920, 1065], "highest_longitudinal_frequency_at_gamma_cm-1": 1089, "frequencies_at_zone_boundary_cm-1": {"A": [39, 39, 54, 54, 73, 110, 111, 111, 116, 119, 132, 135, 135, 142, 142, 177, 240, 240, 242, 279, 279, 386, 386, 411, 411, 426, 478, 478, 481, 481, 616, 696, 882, 907, 907, 911, 911, 920, 1089], "L": [64, 72, 78, 86, 97, 105, 110, 128, 132, 136, 139, 152, 156, 179, 190, 194, 201, 235, 256, 270, 291, 373, 373, 403, 414, 465, 479, 482, 483, 515, 574, 654, 855, 907, 909, 911, 973, 976, 1067], "M": [65, 70, 71, 94, 99, 104, 107, 118, 127, 142, 143, 152, 158, 184, 185, 197, 201, 236, 253, 267, 287, 371, 384, 409, 417, 464, 470, 490, 496, 500, 538, 680, 854, 907, 909, 912, 962, 994, 1060]}, "dispersion_cm-1": {"(ζ, 0, 0)": {"ζ = 0": [0, 0, 0, 65, 65, 110, 111, 113, 114, 127, 137, 137, 146, 147, 149, 163, 230, 240, 240, 275, 292, 384, 384, 415, 423, 462, 470, 470, 487, 487, 545, 701, 880, 908, 910, 910, 920, 1004, 1065], "ζ = 1/4*": [38, 48, 71, 93, 97, 105, 107, 121, 126, 128, 137, 146, 149, 151, 158, 182, 213, 240, 257, 268, 289, 378, 394, 406, 416, 460, 470, 488, 488, 494, 541, 690, 862, 908, 908, 916, 942, 999, 1062], "ζ = 1/2": [65, 70, 71, 94, 99, 104, 107, 118, 127, 142, 143, 152, 158, 184, 185, 197, 201, 236, 253, 267, 287, 371, 384, 409, 417, 464, 470, 490, 496, 500, 538, 680, 854, 907, 909, 912, 962, 994, 1060]}, "(ζ, ζ, 0)": {"ζ = 0": [0, 0, 0, 65, 65, 110, 111, 113, 114, 127, 137, 137, 146, 147, 149, 163, 230, 240, 240, 275, 292, 384, 384, 415, 423, 462, 470, 470, 487, 487, 545, 701, 880, 908, 910, 910, 920, 1004, 1065], "ζ = 1/3*": [67, 93, 93, 106, 106, 111, 118, 119, 119, 143, 143, 152, 162, 170, 170, 201, 220, 237, 237, 278, 278, 384, 384, 386, 438, 438, 489, 489, 499, 499, 535, 678, 853, 911, 914, 914, 974, 974, 1059], "ζ = 1/2": [65, 70, 71, 94, 99, 104, 107, 118, 127, 142, 143, 152, 158, 184, 185, 197, 201, 236, 253, 267, 287, 371, 384, 409, 417, 464, 470, 490, 496, 500, 538, 680, 854, 907, 909, 912, 962, 994, 1060]}, "(0, 0, ζ)": {"ζ = 0": [0, 0, 0, 65, 65, 110, 110, 111, 114, 127, 137, 137, 146, 146, 147, 178, 238, 240, 240, 275, 275, 384, 384, 415, 415, 423, 470, 470, 487, 487, 614, 701, 882, 908, 908, 910, 910, 920, 1089], "ζ = 1/4*": [24, 24, 46, 61, 61, 110, 110, 110, 115, 127, 136, 136, 138, 144, 144, 178, 240, 240, 240, 277, 277, 385, 385, 413, 413, 425, 473, 473, 485, 485, 615, 699, 882, 907, 907, 910, 910, 920, 1089], "ζ = 1/2": [39, 39, 54, 54, 73, 110, 111, 111, 116, 119, 132, 135, 135, 142, 142, 177, 240, 240, 242, 279, 279, 386, 386, 411, 411, 426, 478, 478, 481, 481, 616, 696, 882, 907, 907, 911, 911, 920, 1089]}}, "density_of_states": {"bin_width_cm-1": 100, "percent_of_modes": [12, 29, 13, 7, 15, 4, 3, 0, 3, 13, 3]}, "mean_frequency_cm-1": 385, "mean_frequency_by_element_cm-1": {"K": 126, "Sn": 144, "Si": 584, "O": 471}, "debye_temperature_of_the_mean_frequency_K": 739, "widest_gap_cm-1": 152, "branch_groups": [{"branches": 21, "range_cm-1": [0, 292], "kinetic_energy_percent": {"O": 38, "K": 29, "Sn": 26}}, {"branches": 9, "range_cm-1": [371, 515], "kinetic_energy_percent": {"O": 77, "Si": 18}}, {"branches": 1, "range_cm-1": [535, 616], "kinetic_energy_percent": {"O": 72, "Si": 25}}, {"branches": 1, "range_cm-1": [653, 701], "kinetic_energy_percent": {"Si": 54, "O": 44}}, {"branches": 1, "range_cm-1": [853, 882], "kinetic_energy_percent": {"O": 89, "Si": 10}}, {"branches": 5, "range_cm-1": [907, 1004], "kinetic_energy_percent": {"O": 62, "Si": 37}}, {"branches": 1, "range_cm-1": [1059, 1089], "kinetic_energy_percent": {"O": 85, "Si": 15}}], "zero_point_energy_meV_per_atom": 71.6, "vibrational_free_energy_meV_per_atom": {"50 K": 71, "100 K": 69, "200 K": 57, "298 K": 38, "600 K": -56, "1000 K": -234}, "vibrational_entropy_J_per_K_mol_atoms": {"50 K": 2.1, "100 K": 6.9, "200 K": 15.4, "298 K": 22.2, "600 K": 36.6, "1000 K": 48.5}, "isochoric_heat_capacity_J_per_K_mol_atoms": {"50 K": 4.4, "100 K": 9.5, "200 K": 15.2, "298 K": 18.4, "600 K": 22.5, "1000 K": 24.0}, "isochoric_specific_heat_at_298_K_J_per_g_K": 0.494, "mean_on_site_force_constant_N_per_m": {"K": 39, "Sn": 230, "Si": 717, "O": 290}, "rms_displacement_along_one_axis_at_298_K_Å": {"K": 0.122, "Sn": 0.088, "Si": 0.078, "O": 0.104}, "rms_displacement_along_one_axis_at_0_K_Å": {"K": 0.061, "Sn": 0.037, "Si": 0.042, "O": 0.061}, "rms_displacement_by_axis_at_298_K_Å": {"K": {"c": 0.121, "perpendicular to c": 0.123}, "Sn": {"c": 0.086, "perpendicular to c": 0.089}, "Si": {"c": 0.088, "perpendicular to c": 0.073}, "O": {"c": 0.104, "perpendicular to c": 0.104}}}, "structure": {"cell": {"a": 5.558, "c": 7.599}, "sites": [["K", "2d", "1/3", "2/3", 0.4073], ["Sn", "2d", "1/3", "2/3", 0.8801], ["Si", "2c", 0, 0, 0.216], ["O", "1a", 0, 0, 0], ["O", "6i", 0.1603, 0.8397, 0.7162]], "relaxed_in": "r²SCAN", "starting_structure": "a calculated one, made by putting other elements into a structure from the Materials Project or the Crystallography Open Database and relaxing it with the learned potential PET-OMat"}, "ground_state": {"method": "r²SCAN", "program": "dft", "energy_above_hull_meV_per_atom": 0, "magnetic_order": "none"}, "notes_on_the_results": {"notes": ["The zone's boundary is listed only where a wave doubles the cell. The softest mode there has 61% of its kinetic energy on Sn, 23% on O and 12% on Si, and moves the atoms mostly perpendicular to c. Sn moves furthest."]}, "run_times": {"this_property": ["r²SCAN single point (13 atoms, 144 k-points): 10 s on 4 vCPUs (AMD EPYC).", "r²SCAN single point, 44 runs: from 6 s (13 atoms, 144 k-points) to 39 s (26 atoms, 72 k-points) on 16 vCPUs, summing to 10 min.", "r²SCAN DFPT permittivity and Born charges with their ground state (13 atoms, 48 k-points, further k-points of its own for the field's response): 11 s on 16 vCPUs (AMD EPYC).", "phonopy, phonon spectrum and thermal properties from given force constants (13 atoms): 4 s on 4 vCPUs (AMD EPYC).", "phonopy, phonon density of states from given force constants (13 atoms): 2 s on 4 vCPUs (AMD EPYC).", "phonopy, phonon dispersion from given force constants (13 atoms): 1 s on 4 vCPUs (AMD EPYC).", "Together these used 2.9 vCPU-hours."]}}